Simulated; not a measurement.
{"formula": "TaSbO4", "space_group": "Pc", "property": "band gap", "method": {"name": "HSE06, without phonons or spin–orbit coupling, but for the values that name the coupling", "program": "dft", "known_error": "In our tests on 25 oxides of early transition metals to which it gave 2 to 4 eV, HSE06 missed the measured gap, mostly an edge of absorption, by 0.4 eV on average, and was usually too wide."}, "notes": ["HSE06's band edges were sought on its k-mesh, at points where the ground state's bands lie at or near their edges, and where its own levels pointed to a narrower gap. So a place that symmetry doesn't fix is usually taken from those bands, and is only rough.", "The change that spin–orbit coupling makes to the gap is from HSE06 made self-consistent with it.", "Coordinates of k are in the reciprocal axes of the conventional cell."], "structure": {"cell": {"a": 5.293, "b": 5.596, "c": 5.6, "beta": 99.09}, "sites": [["Ta", "2a", 0, 0.1634, 0], ["Sb", "2a", 0.4673, 0.3035, 0.5584], ["O", "2a", 0.2261, 0.0996, 0.7226], ["O", "2a", 0.2417, 0.4117, 0.1067], ["O", "2a", 0.7229, 0.3657, 0.8637], ["O", "2a", 0.8423, 0.0967, 0.2799]], "relaxed_in": "r²SCAN", "starting_structure": "a calculated one from the Alexandria database"}, "values": {"band_gap_eV": 3.51, "gap_type": "indirect", "valence_top_at": "zone-boundary point k = (0.5, 0.5, 0)", "conduction_bottom_at": "near k = (0.45, 0.5, 0.28)", "least_direct_gap_eV": 3.71, "least_direct_gap_at": "near k = (0.49, 0.49, −0.1)", "band_gap_with_spin_orbit_eV": 3.47, "least_direct_gap_with_spin_orbit_eV": 3.66}, "measured": ["Measured on TaSbO4 (Pna21): band gap 3.7 eV (powder, diffuse reflectance).", "Measured on SbTaO4 (phase not stated): band gap 3.7 eV (powder)."], "ground_state": {"method": "r²SCAN", "program": "dft", "energy_above_hull_meV_per_atom": 94, "band_gap_eV": 2.73, "band_gap_with_spin_orbit_eV": 2.68, "magnetic_order": "none"}, "notes_on_the_results": {"notes": ["The remaining notes are on the crystal's structure and ground state.", "The crystal lies 94 meV per atom above another structure of this formula, one from the Materials Project in space group Pnna."]}, "run_times": {"this_property": ["HSE06 single point with band energies, 2 runs (12 atoms): 17 s (24 k-points, bands at 2 k-points) and 20 s (60 k-points, bands at 6 k-points) on 16 vCPUs (Intel Xeon).", "HSE06+SOC single point with band energies (12 atoms, 24 k-points, bands at 2 k-points): 2.5 min on 16 vCPUs (Intel Xeon).", "Together these used 50 vCPU-minutes."]}}